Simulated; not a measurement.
{"subject": "Segregation of Cu in place of Al to the coincidence interface of RuAl(110) with Ti-terminated TiN(111)", "series": ["Guests in place of Al at the coincidence interface of RuAl(110) with Ti-terminated TiN(111), in which the guest changes", "Cu in place of Al at the interfaces of RuAl (CsCl type), in which the other material or the faces that meet changes"], "method": "Plane-wave PAW r²SCAN, at a cutoff of 510 eV, with no spin–orbit coupling, zero-point energy or entropy. The periodic cell has 303 sites and one guest for every 1.64 nm² of the interface, 8.9 Å from its images. Its size is fixed, and its second interface, whose atoms are held, is 12.9 Å away across the RuAl. The learned potential PET-MAD proposed forms at the interface from 98 starts. r²SCAN relaxed 14 of those forms, mostly the likeliest to be lowest. The perfect crystal, in a cell of 128 sites, was searched likewise. Throughout, the perfect crystal included, the guest replaces one Al atom. It may prefer another sort of site, which isn't compared here. A guest beside a vacancy wasn't tried, and a large one may lie lower there. Nor was it tried on the sites of the TiN or inside that, where it may lie lower. Relaxations ran to 0.015 eV/Å, looser than the program's default, on 3 k-points with a Gaussian smearing of 0.25 eV. Each energy is a single point on 17 k-points, at a smearing of 0.15 eV, with a search for lower electronic states, extrapolated to no smearing. In those the program solves a few k-points and interpolates to the rest, which isn't its default, and the search's trials take a coarser mesh. The other cells' meshes are about as dense. The other methods are such single points on r²SCAN's lowest structures, scaled to their own volume of RuAl: PBEsol (480 eV, lengths × 0.9975) and RPBE (480 eV, lengths × 1.0131). Neighbours are an element's atoms up to 1.25 times as far as its nearest. A segregation energy is a form's energy less that of the guest's lowest form in the perfect crystal, so a negative one means that the interface binds it. Whether the guest would dissolve or precipitate isn't tested.", "known_errors": "In our tests on 6 cases at interfaces, twice the area moved the lowest segregation energy by 0.04 eV on average (8% of the mean size, and at most 0.11 eV), and the change in the work of separation by 0.07 eV on average (8% of the mean size, and at most 0.18 eV). Harder searches on other potentials found a form over 0.05 eV lower, in the bulk or at the interface, in none of 20 random cases, and on the faces in 4 of 20. None of those tests had a compound wire or SiO2. ", "lab_check": "Too few measurements could be compared to pass or fail our segregation energies at interfaces. Against the only one, a loosely measured enthalpy at Al's interface with Al₂O₃, r²SCAN bound the guest too weakly, by 57% of the measured size.", "clean_interface": {"method": "r²SCAN", "surface_cells_of_wire_and_partner": [13, 21], "angle_between_their_shortest_lattice_vectors_deg": 11.3, "wire_strain_percent": 0, "partner_principal_strains_percent": [1.7, -1.2], "wire_thickness_A": 12.9, "partner_thickness_A": 9.5, "wire_atoms_in_a_full_layer": 26, "wire_atoms_added_at_the_interface": 0, "wires_outer_layers": [{"atoms": 26, "spacing_from_the_partners_first_layer_A": 2.29}], "pairs_across_the_interface": {"Al-N": {"shortest_A": 3.57}, "Al-Ti": {"shortest_A": 2.63, "within_3.37_A": {"pairs_per_nm2": 20.8, "mean_A": 2.97}}, "Ru-N": {"shortest_A": 3.34}, "Ru-Ti": {"shortest_A": 2.37, "within_3.67_A": {"pairs_per_nm2": 28.1, "mean_A": 2.94}}}, "work_of_separation_J_m2": 4.7, "work_of_parting_one_layer_within_the_wire_J_m2": 4.18, "found_by": "learned potentials' searches over translations and the number of the wire's formula units, with the lowest forms relaxed in r²SCAN. The orientation and termination were chosen, and the interface was kept sharp."}, "in_the_perfect_crystal": [{"form": "in place of Al", "r²SCAN": {"site_without_the_guest": {"neighbours": "8 Ru at a mean 2.58 Å and 6 Al at a mean 2.98 Å", "Voronoi_volume_A3": 13.3}, "guest_to_neighbours_A": {"Ru": [2.56, 2.56, 2.56, 2.56, 2.56, 2.56, 2.56, 2.56], "Al": [2.99, 2.99, 2.99, 2.99, 2.99, 2.99]}, "guest_Voronoi_volume_A3": 13.0, "largest_move_of_the_host_A": 0.02, "guest_Bader_charge_e": 0.07, "guest_Hirshfeld_moment_muB": 0.0}, "PBEsol": {"guest_Hirshfeld_moment_muB": 0.0}, "RPBE": {"guest_Hirshfeld_moment_muB": 0.0}}], "at_the_interface": [{"form": "in place of Al, 1.2 Å from the plane", "such_places_per_nm2": 0.61, "r²SCAN": {"site_without_the_guest": {"neighbours": "6 Ru at a mean 2.57 Å, 3 Ti at a mean 3.00 Å and 4 Al at a mean 2.96 Å", "Voronoi_volume_A3": 14.4}, "guest_to_neighbours_A": {"Ru": [2.54, 2.56, 2.59, 2.62, 2.63, 2.64], "Ti": [2.61, 2.76, 3.15], "Al": [2.94, 2.94, 3.1, 3.11], "N": [3.41, 4.19]}, "guest_Voronoi_volume_A3": 14.2, "largest_move_of_the_host_A": 0.06, "guest_Bader_charge_e": -0.23, "guest_Hirshfeld_moment_muB": 0.0, "segregation_energy_eV": -0.45}, "PBEsol": {"guest_Hirshfeld_moment_muB": 0.0}, "RPBE": {"guest_Hirshfeld_moment_muB": 0.0}}, {"form": "in place of Al, 1.3 Å from the plane", "such_places_per_nm2": 0.61, "r²SCAN": {"site_without_the_guest": {"neighbours": "6 Ru at a mean 2.59 Å, 3 Ti at a mean 3.00 Å and 4 Al at a mean 2.91 Å", "Voronoi_volume_A3": 14.2}, "guest_to_neighbours_A": {"Ru": [2.53, 2.53, 2.61, 2.67, 2.7, 2.71], "Ti": [2.6, 2.73, 3.14], "Al": [2.71, 2.96, 3.02, 3.18]}, "guest_Voronoi_volume_A3": 14.1, "largest_move_of_the_host_A": 0.08, "guest_Bader_charge_e": -0.36, "guest_Hirshfeld_moment_muB": 0.0, "segregation_energy_eV": -0.45}}, {"form": "in place of Al, 1.3 Å from the plane", "such_places_per_nm2": 0.61, "r²SCAN": {"site_without_the_guest": {"neighbours": "6 Ru at a mean 2.58 Å, 3 Ti at a mean 3.04 Å and 4 Al at a mean 2.93 Å", "Voronoi_volume_A3": 14.3}, "guest_to_neighbours_A": {"Ru": [2.53, 2.54, 2.59, 2.64, 2.66, 2.67], "Ti": [2.55, 2.92, 3.1], "Al": [2.85, 2.97, 3.02, 3.14], "N": [3.39, 4.12]}, "guest_Voronoi_volume_A3": 14.1, "largest_move_of_the_host_A": 0.08, "guest_Bader_charge_e": -0.24, "guest_Hirshfeld_moment_muB": 0.0, "segregation_energy_eV": -0.44}}, {"form": "in place of Al, 1.4 Å from the plane", "such_places_per_nm2": 0.61, "r²SCAN": {"site_without_the_guest": {"neighbours": "6 Ru at a mean 2.55 Å, 2 Ti at a mean 3.00 Å and 4 Al at a mean 2.90 Å", "Voronoi_volume_A3": 14.2}, "guest_to_neighbours_A": {"Ti": [2.48], "Ru": [2.53, 2.54, 2.56, 2.57, 2.59, 2.63], "Al": [2.87, 2.89, 2.96, 3.11]}, "guest_Voronoi_volume_A3": 14.1, "largest_move_of_the_host_A": 0.07, "guest_Bader_charge_e": -0.21, "guest_Hirshfeld_moment_muB": 0.0, "segregation_energy_eV": -0.43}}, {"form": "in place of Al, 1.4 Å from the plane", "such_places_per_nm2": 0.61, "r²SCAN": {"site_without_the_guest": {"neighbours": "6 Ru at a mean 2.54 Å, 2 Ti at a mean 3.00 Å and 4 Al at a mean 2.92 Å", "Voronoi_volume_A3": 14.1}, "guest_to_neighbours_A": {"Ti": [2.47], "Ru": [2.51, 2.52, 2.56, 2.57, 2.58, 2.64], "Al": [2.85, 2.88, 3.05, 3.1]}, "guest_Voronoi_volume_A3": 14.0, "largest_move_of_the_host_A": 0.07, "guest_Bader_charge_e": -0.21, "guest_Hirshfeld_moment_muB": 0.0, "segregation_energy_eV": -0.42}}, {"form": "in place of Al, 1.5 Å from the plane", "such_places_per_nm2": 0.61, "r²SCAN": {"site_without_the_guest": {"neighbours": "6 Ru at a mean 2.52 Å, 1 Ti at a mean 2.63 Å and 4 Al at a mean 2.87 Å", "Voronoi_volume_A3": 13.4}, "guest_to_neighbours_A": {"Ti": [2.44], "Ru": [2.5, 2.51, 2.52, 2.53, 2.56, 2.57], "Al": [2.85, 2.86, 2.9, 2.94]}, "guest_Voronoi_volume_A3": 13.3, "largest_move_of_the_host_A": 0.05, "guest_Bader_charge_e": -0.23, "guest_Hirshfeld_moment_muB": 0.0, "segregation_energy_eV": -0.41}}, {"form": "in place of Al, 1.2 Å from the plane (the roomiest site)", "such_places_per_nm2": 0.61, "r²SCAN": {"site_without_the_guest": {"neighbours": "6 Ru at a mean 2.58 Å, 3 Ti at a mean 2.98 Å and 4 Al at a mean 2.98 Å", "Voronoi_volume_A3": 14.5}, "guest_to_neighbours_A": {"Ru": [2.55, 2.58, 2.61, 2.62, 2.63, 2.64], "Ti": [2.59, 2.77, 3.15], "Al": [2.91, 3.05, 3.08, 3.11]}, "guest_Voronoi_volume_A3": 14.4, "largest_move_of_the_host_A": 0.06, "guest_Bader_charge_e": -0.27, "guest_Hirshfeld_moment_muB": 0.0, "segregation_energy_eV": -0.41}}, {"form": "in place of Al, 3.4 Å from the plane (the tightest site)", "such_places_per_nm2": 0.61, "r²SCAN": {"site_without_the_guest": {"neighbours": "8 Ru at a mean 2.60 Å and 6 Al at a mean 2.95 Å", "Voronoi_volume_A3": 13.3}, "guest_to_neighbours_A": {"Ru": [2.53, 2.55, 2.57, 2.57, 2.58, 2.59, 2.61, 2.71], "Al": [2.77, 2.93, 2.93, 2.98, 3.03, 3.07]}, "guest_Voronoi_volume_A3": 13.2, "largest_move_of_the_host_A": 0.04, "guest_Bader_charge_e": 0.05, "guest_Hirshfeld_moment_muB": 0.0, "segregation_energy_eV": -0.14}}], "lowest_form": {"segregation_energy_eV": {"r²SCAN": -0.45, "PBEsol": -0.42, "RPBE": -0.43}, "agreement": "The methods agree on the sign. In r²SCAN, PBEsol and RPBE the interface binds the guest. They span 0.03 eV, or 7% of the largest."}, "cohesion": {"method": "The cell is parted between its two materials by 13 Å of vacuum, with a dipole correction, and relaxed. The change in the work of separation is the guest's energy on the faces less that in its lowest form at the interface (Rice and Wang's measure), so a positive one strengthens it and a negative one embrittles it. This is ideal brittle parting, with no plasticity, and it matters only as far as the guest gathers there. r²SCAN relaxed 3 of the potential's forms on the faces. The two materials stay joined at the cell's second interface.", "lab_check": "This sort missed its lab check, of the sign of a guest's effect on adhesion. With the guest in the lowest form that counted on either face, r²SCAN (in some cases r²SCAN+rVV10) had the right sign in 12 of 13 cases where it lowers a measured adhesion, and in 6 of 11 where it raises one (3 of 11 before we found values on oxides' faces unsound, and stopped counting them). With the guest kept on the wire's face those were 9 of 13 and 9 of 11. Most of the measurements are loose, and a bare face can be far more reactive than a real one.", "doubts": ["Some of these results are doubtful; see the notes after them."], "with_the_guest_on_the_face_of_the_wire": {"form": "in place of Al, in the outermost plane of the face of RuAl", "r²SCAN": {"site_without_the_guest": {"neighbours": "6 Ru at a mean 2.58 Å and 4 Al at a mean 2.97 Å"}, "guest_to_neighbours_A": {"Ru": [2.55, 2.56, 2.56, 2.57, 2.57, 2.58], "Al": [2.95, 3.0, 3.06, 3.06]}, "largest_move_of_the_host_A": 0.09, "guest_Bader_charge_e": -0.01, "guest_Hirshfeld_moment_muB": 0.11, "change_in_work_function_eV": -0.01, "segregation_energy_eV": -0.28}, "PBEsol": {"guest_Hirshfeld_moment_muB": 0.0}, "RPBE": {"guest_Hirshfeld_moment_muB": 0.0}, "change_in_work_of_separation_eV_per_guest": {"r²SCAN": 0.17, "PBEsol": 0.27, "RPBE": 0.18}, "at_this_coverage": {"r²SCAN": {"J_m2": 0.02, "percent_of_the_clean_work": 0.4}}, "agreement": "The methods agree on the sign. In r²SCAN, PBEsol and RPBE it raises the work of separation of the interface. They span 0.10 eV, or 37% of the largest."}, "with_the_guest_on_the_face_of_the_other_material": {"form": "1.8 Å beyond the outermost plane of the face of TiN, with one Al site left empty on the other face", "r²SCAN": {"site_without_the_guest": {"neighbours": "6 Ru at a mean 2.58 Å and 4 Al at a mean 2.97 Å"}, "guest_to_neighbours_A": {"Ti": [2.55, 2.55, 2.58], "N": [3.03]}, "largest_move_of_the_host_A": 0.22, "guest_Bader_charge_e": -0.66, "guest_Hirshfeld_moment_muB": 0.04, "change_in_work_function_eV": -0.14, "segregation_energy_eV": 1.03}, "PBEsol": {"guest_Hirshfeld_moment_muB": 0.1}, "RPBE": {"guest_Hirshfeld_moment_muB": 0.09}, "change_in_work_of_separation_eV_per_guest": {"r²SCAN": 1.48, "PBEsol": 1.86, "RPBE": 1.3}, "at_this_coverage": {"r²SCAN": {"J_m2": 0.14, "percent_of_the_clean_work": 3.1}}, "agreement": "The methods agree on the sign. In r²SCAN, PBEsol and RPBE it raises the work of this parting, which isn't the easiest. They span 0.56 eV, or 30% of the largest."}, "notes_on_the_results": {"doubts": ["In r²SCAN, PBEsol and RPBE, on the faces, the cell without the guest is magnetic, and the guest can change its moments.", "The clean RuAl parts more easily within itself, so this isn't where the joint would break, and its own atoms may also gain by staying on the other face."]}}, "structure": {"about": "The lowest form at the interface, relaxed in r²SCAN, in Å, from the guest outwards. The interface is normal to z.", "cell": [[-2.983, 8.436, 0.0], [-17.896, -4.218, 0.0], [0.049, 0.296, 22.402]], "atoms": "Cu 0.00 0.00 0.00; Ru -1.48 -2.06 0.14; Ru 1.40 2.14 0.04; Ru -1.51 2.10 0.07; Ti -0.11 1.44 2.18; Ru 1.37 0.09 -2.24; Ru -1.52 0.11 -2.14; Ru 1.58 -2.11 0.03; Ti 0.84 -1.46 2.19; Al 2.92 0.00 -0.32; Al -0.06 -2.02 -2.14; Al -3.09 0.13 -0.16; Al -0.06 2.22 -2.18; Ti -2.06 -0.86 2.22; N -0.45 -0.28 3.37; Ti 2.87 0.83 2.22; N 1.57 1.91 3.38; Al 2.92 -2.01 -2.24; Al -3.06 -1.96 -2.11; Al 0.05 -4.21 -0.14; Al 0.05 4.27 -0.19; Al 2.87 2.23 -2.25; Ti -3.08 2.02 2.17; N 2.52 -0.88 3.34; Al -3.05 2.22 -2.13; Al -0.10 0.14 -4.35; Ti -1.18 -3.67 2.23; N -1.43 2.52 3.41; Ti 1.89 3.56 2.18; N 0.52 -3.11 3.37; Ti 1.22 0.23 4.55; Ru 4.25 2.16 0.00; N -3.39 0.31 3.38; Ti 3.78 -2.06 2.15; N -2.42 -2.52 3.41; Ru -1.56 -4.09 -2.15; Ru 1.44 -4.12 -2.20; Ti -1.17 4.18 2.25; Ru 1.39 -1.98 -4.31; Ru -1.59 -1.97 -4.25; Ru 4.35 0.12 -2.36; Ti -1.75 0.85 4.57; Ru -4.61 -1.87 0.13; Ru 4.58 -2.00 -0.08; Ti -0.75 -1.99 4.58; Ru -1.58 2.24 -4.27; Ru -4.59 0.16 -2.16; Ru 1.39 2.24 -4.34; Ru -4.57 2.23 0.08; Al -3.03 -4.08 -0.12; Ru 1.42 4.34 -2.26; Al -3.06 0.15 -4.26; Al 2.95 4.34 -0.25; Al 2.85 0.14 -4.42; Ti -4.99 -0.27 2.26; Ti 0.26 3.05 4.56; Ti -4.06 -3.09 2.25; Ti 2.22 -2.59 4.55; N 0.55 4.71 3.32; N 4.57 1.29 3.33; Al 5.84 0.17 -0.44; Al -0.09 -4.08 -4.30; N -0.08 1.35 5.81; N 0.92 -1.46 5.81; Ti 3.25 2.42 4.53; Ti -3.71 -1.39 4.62; Al -0.09 4.36 -4.36; Ti 4.96 2.96 2.16; Al -6.19 0.21 -0.15; Ti 4.22 -0.39 4.53; N -2.07 -0.85 5.84; Ti 5.90 0.16 2.19; N 3.58 4.08 3.32; N -4.41 3.11 3.43; Ru -4.58 -4.03 -2.15; Ti -2.74 3.65 4.60; Ru 4.38 -1.97 -4.37; N 2.91 0.74 5.79; Ru -4.58 -1.95 -4.24; Ru 4.36 2.25 -4.38; Ru 4.37 4.37 -2.27; N 5.52 -1.52 3.31; Ru -4.57 2.26 -4.23; Ru -1.60 0.17 -6.43; N -5.34 -1.92 3.44; Al 5.90 -1.96 -2.30; Ru 1.37 0.16 -6.49; Al 5.80 2.28 -2.29; Al -3.08 -4.06 -4.27; Al -0.12 -1.95 -6.39; Ti -4.72 1.42 4.58; Al -6.10 -1.91 -2.13; Al -0.11 2.28 -6.41; Ti -2.75 -4.20 4.63; Al -6.09 2.28 -2.12; Al 2.88 4.36 -4.40; N -3.06 1.96 5.85; Ti -6.06 2.55 2.19; N -1.08 -3.66 5.85; N 1.91 3.56 5.79; Ti -0.42 -0.34 7.07; N -1.07 4.17 5.82; N -6.35 0.89 3.40; Al -6.10 -3.93 -0.15; Al 5.75 4.44 -0.22; N 3.90 -2.07 5.78; N -4.39 -4.75 3.43; Al 2.87 -1.95 -6.45; Al -3.09 -1.95 -6.36; Al 5.86 0.15 -4.46; Al -3.07 2.27 -6.33; Al -6.07 0.16 -4.28; Al 2.87 2.26 -6.48; Ti 1.59 1.86 7.06; Ru 7.12 2.32 -0.04; Ti 2.58 -0.94 7.03; Ti 5.20 -3.20 4.50; Ti -1.38 2.47 7.07; Ru 7.42 -1.82 -0.01; Ti 6.84 -2.65 2.16; Ti -6.95 -2.45 2.24; Ru 7.34 0.20 -2.36; Ru -1.60 -4.05 -6.38; Ru 1.38 -4.05 -6.44; N -5.05 -0.24 5.86; N -4.06 -3.06 5.87; Ti 0.60 -3.14 7.09; Ru -4.56 0.15 -6.38; Ru 4.36 0.14 -6.53; Ti -3.41 0.28 7.10; Ru -7.61 0.20 -2.18; Ti 6.25 1.80 4.52; Ti -2.37 -2.53 7.13; Ru 1.39 4.37 -6.50; Ru -7.61 2.34 0.10; Ru -7.75 -1.86 0.05; N 4.89 2.95 5.77; Ti -6.68 -0.79 4.63; Ti -5.72 -3.61 4.60; N 6.61 3.47 3.36; N 5.89 0.14 5.77; Ti -7.95 0.34 2.28; N 7.58 0.68 3.30; N 1.27 0.18 8.22; Ti 5.22 4.63 4.53; Ti -6.03 -5.35 2.21; N -1.73 0.79 8.25; Al -6.07 -4.05 -4.31; Ti 0.59 4.69 7.05; Ti 4.57 1.28 7.05; Al 5.86 4.37 -4.39; Ti 7.22 -1.00 4.53; N -0.70 -2.00 8.32; Al -0.14 0.20 -8.59; Ti 7.99 2.37 2.16; Al 8.74 0.31 -0.32; Ru 7.36 -1.95 -4.37; N 0.29 2.98 8.27; N -6.04 2.56 5.87; Ru 7.32 4.41 -2.23; Ru 7.34 2.27 -4.36; Ru -4.58 -4.08 -6.39; Ru -7.58 -4.01 -2.23; Ru 1.35 -1.90 -8.55; Ti 3.56 4.10 7.02; Ru -1.62 -1.93 -8.50; Ti -4.37 3.09 7.11; Ti 6.92 5.16 2.18; Ru -7.56 -1.94 -4.29; Ru -1.62 2.32 -8.50; Al 5.86 -1.97 -6.49; N 2.30 -2.62 8.26; Ru -7.57 2.27 -4.24; Ru 4.38 4.36 -6.52; Ru 1.36 2.30 -8.58; Al -6.06 -1.97 -6.37; Al 5.87 2.24 -6.48; Al -6.06 2.26 -6.30; Al -3.07 0.17 -8.51; N -8.30 -1.33 3.41; N -7.35 -4.15 3.36; Ti 5.58 -1.53 7.01; Al 2.85 0.18 -8.63; Ti -5.38 -1.93 7.10; Ti -7.68 2.01 4.59; N 3.23 2.39 8.25; Ti 8.91 -0.52 2.22; Al -9.21 0.24 -0.15; N -3.74 -1.37 8.32; N 4.25 -0.40 8.20; Al 8.84 -1.92 -2.23; Al 8.79 2.32 -2.23; N 6.88 -2.67 5.77; Al -0.15 -4.01 -8.51; N -2.68 3.59 8.29; N 8.55 -2.15 3.34; N -7.04 -2.46 5.84; Ti -0.05 1.26 9.43; Ti 1.01 -1.48 9.38; Ti -4.39 -4.73 7.10; Al -9.08 2.31 -2.14; Ti -6.40 0.91 7.12; N -4.73 1.41 8.31; Al -0.15 4.42 -8.60; Ti -2.05 -0.85 9.44; N -2.70 -4.21 8.33; Ru -4.57 2.28 -8.40; Ru 4.34 -1.94 -8.60; Ru 7.37 0.13 -6.52; Ru -4.57 -1.97 -8.49; Al -3.12 -4.06 -8.46; Al 8.86 0.16 -4.41; Ru -7.55 0.13 -6.40; Ru 4.39 2.25 -8.60; N -6.04 -5.27 5.84; Ti 2.93 0.69 9.46; N -8.03 0.36 5.84; N -9.33 1.46 3.38; Al -9.07 0.16 -4.33; N 7.88 2.35 5.79; Ti -3.03 1.88 9.41; Al 2.87 4.37 -8.65; Ti 6.52 3.49 7.01; Ti -0.96 -3.68 9.48; Ti 8.22 4.03 4.58; Ti 1.91 3.56 9.41; N 5.25 -3.22 8.23; Ti 7.53 0.69 7.04; Ti 9.22 1.21 4.55; Ti -1.00 4.17 9.43; N 6.88 5.17 5.80; Al -6.01 0.12 -8.47; Ti 4.00 -2.06 9.39; Al 5.88 0.12 -8.64; Ru 10.30 -1.82 0.10; N 6.19 1.82 8.24; N 8.87 -0.46 5.80; N -5.73 -3.58 8.30; N -6.77 -0.77 8.28; Ru 7.36 4.34 -6.47; Al -0.25 -1.86 -10.57; Ti -4.01 -3.08 9.48; Ru -7.55 -4.09 -6.46; N 5.18 4.63 8.20; Ti -5.12 -0.25 9.47; Al -0.18 2.39 -10.57; Ru 1.33 0.28 -10.84; Ru -1.61 0.26 -10.83; Ti 4.83 2.97 9.38; N 7.22 -0.98 8.21; Ti -7.39 -4.12 7.08; Ti -8.38 -1.32 7.05; Al 2.74 -1.84 -10.62; Al 8.85 -1.98 -6.46; Ti 5.90 0.16 9.45; Al -3.15 -1.93 -10.52; Al -3.15 2.40 -10.44; Al 2.89 2.27 -10.60; Al -6.06 -4.11 -8.54; Al -9.03 -1.97 -6.43; Ti 8.55 -2.12 7.03; Al -9.06 2.24 -6.36; Ti 10.22 -1.61 4.56; Al 5.90 4.32 -8.63; Ru 10.33 -1.94 -4.30; Ru 7.36 -2.00 -8.61; Ru -7.55 2.21 -8.40; Ti -6.06 2.54 9.45; Ru 7.40 2.21 -8.58; N -7.74 2.03 8.33; Ru 1.19 -3.94 -10.79; Ru -7.52 -2.00 -8.54; Ru -1.80 -4.03 -10.69; Ru -4.46 0.24 -10.77; Ru 4.36 0.17 -10.85; Ru 1.29 4.45 -10.89; Ti -9.38 1.50 7.08; Ti 6.89 -2.64 9.38; Ti -7.08 -2.46 9.45; Al -6.05 2.23 -10.33; N 8.14 4.04 8.23; Al 5.81 -1.95 -10.64; Al -5.96 -2.03 -10.55; Ti -6.09 -5.21 9.42; Al 8.88 0.09 -8.63; Al 5.99 2.19 -10.62; Al -8.99 0.08 -8.54; N 9.17 1.24 8.26; Ti 7.79 2.37 9.36; Ru -4.64 -4.22 -10.75; Ti -8.15 0.34 9.47; Ru 4.40 4.27 -10.90; Ti 6.79 5.16 9.40; Ti 8.86 -0.38 9.42; Ru -7.32 0.08 -10.72; Ru -7.54 -6.24 -8.54; Ru 7.40 0.06 -10.87; N 10.18 -1.58 8.28; Ru 7.55 4.26 -10.82; Ru -7.52 -4.22 -10.87; Al -8.95 2.09 -10.45; Al 8.88 -2.11 -10.61; Al -8.89 -2.05 -10.62"}, "run_times": ["relaxations with the learned potential PET-MAD, which propose the guest's sites, 3 runs (128 to 303 atoms): 74 to 376 s each on 16 vCPUs (AMD EPYC).", "r²SCAN relaxation, 2 runs (128 atoms): 104 to 128 s each on 8 vCPUs (AMD EPYC).", "r²SCAN single point, with a search for lower electronic states, in the DFT code, 2 runs (128 to 303 atoms): 37 to 88 s each on one H200.", "r²SCAN single point, with a search for lower electronic states, in the DFT code (128 atoms): 513 s on 16 vCPUs (Intel Xeon).", "PBEsol stresses of the perfect crystal, for its lattice, in the DFT code (2 atoms): 5 s on 16 vCPUs (AMD EPYC).", "PBEsol single point, with a search for lower electronic states, in the DFT code (128 atoms): 238 s on 16 vCPUs (AMD EPYC).", "PBEsol single point, with a search for lower electronic states, in the DFT code, 3 runs (128 to 303 atoms): 22 to 66 s each on one H200.", "RPBE stresses of the perfect crystal, for its lattice, in the DFT code (2 atoms): 5 s on 16 vCPUs (AMD EPYC).", "RPBE single point, with a search for lower electronic states, in the DFT code (128 atoms): 173 s on 16 vCPUs (AMD EPYC).", "RPBE single point, with a search for lower electronic states, in the DFT code, 6 runs (128 to 303 atoms): 24 to 110 s each on one H100.", "r²SCAN relaxation, 2 runs (303 atoms): 16 to 90 s each on one H200.", "r²SCAN relaxation, 14 runs (303 atoms): 316 to 1,534 s each on 16 vCPUs (AMD EPYC, Intel Xeon).", "r²SCAN relaxation, 5 runs (303 atoms): 19 to 117 s each on one H100.", "r²SCAN single point, with a search for lower electronic states, in the DFT code, 11 runs (303 atoms): 88 to 256 s each on one H100.", "PBEsol single point, with a search for lower electronic states, in the DFT code, 3 runs (303 atoms): 47 to 93 s each on one H100."]}